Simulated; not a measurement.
{"formula": "Gd2CdSe4", "space_group": "Fd-3m", "property": "altermagnetism and spin splitting", "method": {"name": "r²SCAN+rVV10", "program": "dft", "known_error": "Its classing of a given order agreed with a second analysis for all 137 antiferromagnets in our tests, and r²SCAN overstated the largest splitting by 40% in the one metal that we set against photoemission (Yang et al., arXiv:2405.12575)."}, "notes": ["These values belong to the calculated collinear order, which may well not be the real one, and another order would have others.", "The remaining notes are on the crystal's structure and ground state.", "r²SCAN+rVV10 can choose the wrong magnetic order, or give one to a crystal that really has none."], "caution": "The crystal's structure or ground state is in some doubt; see the notes after the results.", "structure": {"origin_choice": 2, "cell": {"a": 11.763}, "sites": [["Gd", "16c", 0, 0, 0], ["Cd", "8b", 0.375, 0.375, 0.375], ["Se", "32e", 0.2444, 0.2444, 0.2444]], "relaxed_in": "r²SCAN+rVV10", "starting_structure": "a calculated one, made by putting other elements into a structure from the Materials Project or the Crystallography Open Database and relaxing it with the learned potential PET-OMat"}, "values": {"is_altermagnet": true, "largest_spin_moment_within_a_sphere_μB": 6.98, "wave_type": "d", "mean_splitting_in_the_top_1_eV_of_filled_states_eV": 0.022, "mean_splitting_in_the_bottom_1_eV_of_empty_states_eV": 0.035, "largest_splitting_in_those_filled_states_eV": 0.137, "is_clearly_below_other_sorts_of_order": false, "best_other_order_less_best_altermagnet_meV_per_magnetic_atom": -0.1}, "ground_state": {"method": "r²SCAN+rVV10", "program": "dft", "energy_above_hull_meV_per_atom": 36, "magnetic_order": "antiferromagnetic"}, "notes_on_the_results": {"notes": ["In the calculated order, spins are opposed in 2/3 of the Gd–Gd pairs at 4.16 Å. The real crystal's pattern can be another.", "It is an altermagnet, of d-wave type. No translation or inversion takes one spin's atoms to the other's, but a fourfold screw rotation does. So the two spins' bands are split, with a sign that changes across two surfaces through Γ. Of the orders that were searched, the best that isn't an altermagnet lies within 0.5 meV per Gd of it, which is too close to rank. That compares the best order of each sort on the structure and k-points of the search's rougher runs, and so leaves out what each gains by relaxing. The two oppose about the same shares of the near pairs of spins, so a list of orders by those shares may show them as one. An order that alternates from cell to cell is no altermagnet. For each of the 3 distinct ways to double the cell, the one that is most like this order was also run, with no atom moved from this order's own relaxed structure. The lowest of those, which alternates across the (100) planes, lies within 0.5 meV per Gd of it, which is too close to rank. The energy that is given for the best other order counts the lowest of the doubled cells too.", "The splittings leave out spin–orbit coupling, and are between each band and the same band of the other spin at its k-point. A mean splitting is over a mesh of 251 k-points that is skewed to keep off the planes where symmetry allows no splitting. The largest splitting found in the top 1 eV of the filled states is 0.14 eV, between −0.53 and −0.40 eV from the valence top, at a point near k = (1, 0.2, 0.2). Bands are paired in order of energy, which understates a splitting where they cross. Here k is in the reciprocal axes of the conventional cell.", "The remaining notes are on the crystal's structure and ground state.", "At its size, the gap in r²SCAN+rVV10 is typically 20 to 40% too narrow, by our tests, and can be under half the real one."]}, "run_times": {"this_property": ["r²SCAN+rVV10 single point with band energies (14 atoms, 5×5×5 k-mesh, bands at 125 k-points, spin-polarised): 48 s on 16 vCPUs (Intel Xeon).", "r²SCAN+rVV10 single point, 4 runs (spin-polarised): from 14 s (14 atoms, 4×4×4 k-mesh) to 39 s (28 atoms, 32 k-points) on 16 vCPUs (Intel Xeon), summing to 1.7 min.", "Together these used 40 vCPU-minutes."]}}